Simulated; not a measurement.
{"formula": "Mg2B2O5", "space_group": "P-1", "property": "point defect", "of": {"defect": "Al on Mg's site", "site": ["Mg", "2i", 0.2313, 0.2098, 0.3543]}, "method": {"name": "r²SCAN supercell at one k-point, searched from several starting structures in PBEsol, corrected for its size, and set against HSE06's band edges", "program": "VASP 6.6.1, with our DFT code for the band edges and the permittivity, and pydefect 0.10.1 for the correction", "known_error": "Twenty donors' levels were 0.15 eV from measured ones on average, but the seven deeper than 0.1 eV were 0.4 off and the worst 1.4; formation energies were 0.5 eV off for Schottky and Frenkel pairs, nearly all in halides, and a like calculation of neutral oxygen vacancies was 0.8 eV off."}, "notes": ["The remaining notes are on the crystal's structure and ground state.", "The gap in r²SCAN is typically 20 to 30% too narrow, by our tests."], "caution": "Some of these results are doubtful; see the notes after them.", "values": {"host_band_gap_eV": 7.17, "stable_charges": null, "transition_levels": [{"charges": "+1/0", "above_valence_band_eV": null, "below_conduction_band_eV": null}], "formation_energy_with_fermi_level_at_valence_band_top_eV": {"+1": -3.5, "0": null}, "formation_energy_with_fermi_level_in_mid_gap_eV": 0.09, "growth_for_these_energies": {"favours_the_defect": "most", "chemical_potentials_from_elements_at_0_K_eV": {"Al": -2.04, "Mg": -2.11}, "in_equilibrium_with": ["solid MgB₄O₇ from the Materials Project", "solid B₆O from the Materials Project", "solid MgAlBO₄ from the Materials Project"]}}, "structure": {"cell": {"a": 3.111, "b": 6.162, "c": 9.202, "alpha": 104.43, "beta": 90.26, "gamma": 92.08}, "sites": [["Mg", "2i", 0.2313, 0.2098, 0.3543], ["Mg", "2i", 0.2657, 0.6271, 0.8973], ["B", "2i", 0.1644, 0.1205, 0.8308], ["B", "2i", 0.1995, 0.6817, 0.3569], ["O", "2i", 0.0632, 0.8618, 0.3001], ["O", "2i", 0.2357, 0.3042, 0.9466], ["O", "2i", 0.2416, 0.4775, 0.2583], ["O", "2i", 0.2708, 0.7249, 0.5053], ["O", "2i", 0.2771, 0.9069, 0.8197]], "relaxed_in": "r²SCAN", "starting_structure": "a measured one from the Crystallography Open Database"}, "ground_state": {"method": "r²SCAN", "program": "our DFT code", "energy_above_hull_meV_per_atom": 0, "magnetic_order": "none"}, "notes_on_the_results": {"notes": ["Charges from +1 to −1 were calculated, in a supercell of 108 atoms whose images lie 10.3 Å apart. There, at one mean-value k-point, away from Γ, VASP relaxed 13 defect structures with PBEsol, and then, with r²SCAN, the best at each charge that the defect held. A relaxation stops, often at its first step in the second functional, once it is predicted to gain under 4 meV more in the first or 8 meV in the second, and that gain is counted. One that runs out of steps may have up to 50 meV left. The size correction (after Kumagai and Oba) uses a static permittivity of 6.2 to 7.3 by axis. Of two sites it is on the one that is lowest at a charge of +1, by 0.18 eV in PBEsol. Its other charges were started only there, and on another site its levels may differ.", "Aligned by the mean electrostatic potential, HSE06's valence-band top lies 0.91 eV below r²SCAN's, and its conduction-band bottom 0.25 eV above r²SCAN's, whose gap is 6.02 eV with the supercell's settings. Unless it is said below, a deep level stays put while those edges move, so its depth changes by that edge's shift.", "The level (+1/0) isn't settled: at a charge of 0, the search for a trapped electron found only one that has at most a quarter of its orbital on any one atom, and whose depth this method can't give. Such a carrier can still be a small polaron that one atom shares with its neighbours. By r²SCAN or r²SCAN+rVV10, with the self-interaction taken out, most that we examined had over two thirds of their orbital on seven atoms.", "At a charge of +1, it has 6 O at 1.85 to 2.05 Å, where Mg had 6 O at 1.98 to 2.22 Å. At a charge of −1, it has 5 O at 1.85 to 1.91 Å, where Mg had 6 O at 1.98 to 2.22 Å (of which 1 O is now 3.03 Å away), and one O atom has moved 1.0 Å away from the defect's site.", "These further numbers aren't settled. A state at a charge of 0 isn't counted, since a carrier might trap itself more deeply. If it is counted, then by r²SCAN's own states, at +1, 0 and −1, the metastable (+1/0) lies 1.01 eV below the conduction-band bottom. At a charge of 0 the search for a trapped electron found one that is bound by 1.74 eV, but only 23% of it lies on its leading atom. The distortion that traps the electron costs 2.91 eV, so that its light would peak at 2.52 eV.", "At a charge of −1, but for the move of the conduction-band bottom to HSE06's, electrons are bound hardly more deeply than in the perfect crystal, if at all, and may lie on the host. So that charge isn't counted. Whether a charge more negative than 0 is stable isn't known, since that turns on an energy that this method can't give.", "These numbers aren't settled, and are only for information. The charges that came out stable are +1 and −1. With the Fermi level at the valence-band top, the formation energy came out at 3.53 eV or less at a charge of 0 and 7.95 eV at −1. A bound isn't a run's energy, but that of the next charge with a weakly bound carrier added. Counted from the valence-band top, the runs put the level (+1/−1) at 5.72 eV.", "O₂ is taken as no richer than at 1000 K and 1 bar, and all else is at 0 K. With the Fermi level less than 3.50 eV above the valence-band top its energy is below zero, so it would form until it had pushed the Fermi level back.", "Only the nearest neighbours are listed, so longer bonds may be left out. HSE06 often makes so wide a gap too narrow, by a few tenths of an eV or, in the widest, by over 2 eV, so levels may lie further from one edge or both than is given, and one just inside the true gap may be missed. The edges' error also passes into the formation energies of charged states, and of those with a shallow or localised carrier."]}, "run_times": {"this_property": ["Our DFT code, r²SCAN single point (18 atoms, 60 k-points): 12 s on 4 vCPUs (AMD EPYC).", "Our DFT code, HSE06 single point with band energies (18 atoms, 30 k-points, bands at 1 k-point): 47 s on 16 vCPUs (AMD EPYC).", "Our DFT code, r²SCAN single point with band energies (18 atoms, 120 k-points, bands at 4 k-points): 9 s on 16 vCPUs (AMD EPYC).", "Our DFT code, r²SCAN DFPT Γ-point phonons, permittivity and Born charges with their ground state (18 atoms, 60 k-points, further k-points of its own for the field's response): 32 s on 16 vCPUs (AMD EPYC).", "pydefect, finite-size charge corrections, 18 runs: 2 to 6 s each on 4 vCPUs (AMD EPYC), summing to 65 s.", "Its runs, timed or not, include those on the perfect crystal, and any on an element, but not those behind its hull of competing phases."]}}